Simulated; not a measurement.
{"formula": "BaMg3Pb2", "space_group": "C2/m", "property": "optical response and colour of a metal", "method": {"name": "r²SCAN", "program": "dft", "known_error": "In our tests on 21 metals, its reflectance near 633 nm missed the measured one by 4 percentage points in the median, but by 19 to 28 in copper, TiN and AuAl₂, and in an earlier test by 38 in VN."}, "notes": ["The spectrum is that of independent particles, without local fields or spin–orbit coupling. The free electrons' damping isn't calculated, but taken as 0.1 eV. The transitions between bands are smeared by 0.1 eV, and their lifetimes, which would smooth peaks and dips, are left out.", "A reflectance is a flat surface's at normal incidence, and the colour is that of its mirror reflection in daylight. They and ε are means over polarisations. The film is free-standing and has that mean ε, and the sunlight is AM1.5G. The sphere is far smaller than the wavelength, and a value for a range is a mean over photon energy.", "The lowest plasmon is taken as the first energy at which ε₁ rises through zero with an ε₂ under 2, or under 5 if that zero is sharp. The strongest peak of energy loss can lie far higher. Over 8 eV ε₁ often grazes zero, so the plasmon can be many eV wide, and another zero could have counted. Its energy hasn't been tested against measurement."], "values": {"unscreened_plasma_energy_of_free_electrons_eV": 2.06, "least_unscreened_plasma_energy_over_polarisations_eV": 1.59, "polarisation_of_plasmon_and_onset": "in the direction in which the crystal conducts best", "lowest_plasmon_eV": 10.29, "interband_onset_eV": null, "reflectance_percent": {"450 nm": 57, "550 nm": 55, "633 nm": 56, "650 nm": 56}, "permittivity_at_633_nm": {"ε1": 4.2, "ε2": 27}, "interband_ε2": {"0.5 eV": 20, "0.75 eV": 23, "1 eV": 25, "1.25 eV": 23, "1.5 eV": 27, "2 eV": 26, "3 eV": 17, "5 eV": 3.4}, "colour_CIELAB": {"L*": 80, "a*": 0, "b*": -1, "C*": 1}, "sunlight_absorbed_by_an_opaque_piece_percent": 45, "daylight_through_a_10_nm_film_percent": 19, "width_of_hyperbolic_range_eV": 0.0, "absorption_of_a_small_sphere_in_water_um2_per_um3": {"400 to 700 nm": 12, "700 to 1350 nm": 3.6}, "mean_interband_ε2_from_800_to_2500_nm": 24}, "structure": {"cell": {"a": 18.394, "b": 4.783, "c": 9.093, "beta": 115.66}, "sites": [["Ba", "4i", 0.141, 0, 0.0541], ["Mg", "4i", 0.0488, 0, 0.3896], ["Mg", "4i", 0.3146, 0, 0.545], ["Mg", "4i", 0.4105, 0, 0.3471], ["Pb", "4i", 0.2022, 0, 0.7024], ["Pb", "4i", 0.483, 0, 0.812]], "relaxed_in": "r²SCAN", "starting_structure": "a calculated one from the Alexandria database"}, "ground_state": {"method": "r²SCAN", "program": "dft", "energy_above_hull_meV_per_atom": 16, "magnetic_order": "none"}, "notes_on_the_results": {"notes": ["The free electrons' plasma energy is 2.06 eV (2.6 along c, 1.9 along b and 1.6 perpendicular to the bc plane). The plasmon is given for light polarised in the direction in which the crystal conducts best. That polarisation's ε₁ first rises through zero at 0.44 eV, but with an ε₂ of 43 that is too damped to count as a plasmon. The lowest zero that is sharp, or has little loss, is the plasmon at 10.29 eV.", "Up to 8 eV, the mean ε₂ of the transitions between bands has a local peak of 28 at 1.6 eV. For light polarised in the direction in which the crystal conducts best, the ε₂ of the transitions between bands is already over 1 at 0.3 eV, the lowest energy that is looked at, so no onset is given. A clear window, in which it stays under 1 just above the plasmon, is looked for only where the plasmon lies under 5 eV.", "At 633 nm, depending on the polarisation, the reflectance runs from 52 to 58%, a contrast of 7 points by the unrounded values.", "The absorption of a small sphere of it in water has no strong, clear peak between 0.5 and 5 eV, but rises to 141 μm² per μm³ by 5 eV. The sphere's plasmon needs ε₁ near −3.5 and a small ε₂.", "From 2.00 eV to 2.49 eV, ε₁ is negative for one polarisation and positive for another, and that is the widest of several such stretches. But to count as hyperbolic it has to be larger in size than ε₂ in both, and no such range is 0.05 eV wide. Within that stretch it comes nearest at 2.28 eV, where ε is −4.7 + 22i at 24° from c and 3.9 + 21i at 49° from a.", "The remaining notes are on the crystal's structure and ground state.", "Spin–orbit coupling takes the ground state's density of states at the Fermi level from 0.29 to 0.36 per eV per atom."]}, "run_times": {"this_property": ["r²SCAN single point with independent-particle optics (12 atoms, 200 k-points, 100-point k-mesh for the optics, 177 bands, k·p interpolation between the k-points): 86 s on 16 vCPUs (Intel Xeon)."]}}